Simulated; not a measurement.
{"formula": "Zn2P2O7", "space_group": "P-1", "property": "refractive index and optical absorption", "method": {"name": "r²SCAN by independent particles, moved to HSE06's gap, without excitons, local fields, phonons or spin–orbit coupling", "program": "dft", "known_error": "In our tests on 54 crystals with direct gaps over 1.2 eV, it missed the refractive index measured below the gap by 3% on average, while Abbe numbers were about a quarter too high, and absorption near the edge was often only half the measured."}, "notes": ["The onsets share the error of HSE06's gap. In our tests on 19 crystals other than halides to which it gave over 6 eV, HSE06 missed the measured gap, mostly an edge of absorption, by 0.65 eV on average, and was usually too narrow.", "The remaining notes are on the crystal's structure and ground state.", "The gap in r²SCAN is typically 20 to 30% too narrow, by our tests."], "values": {"refractive_index_at_long_wavelengths": 1.68, "electronic_permittivity": 2.81, "refractive_index_at_589_nm": 1.69, "refractive_index_at_589_nm_by_polarisation": {"at 24° from a": 1.67, "at 43° from c": 1.69, "at 37° from b": 1.7}, "birefringence_at_long_wavelengths": 0.031, "birefringence_at_589_nm": 0.032, "abbe_number": 76, "onset_of_direct_absorption_at_1_per_μm_eV": 6.92, "onset_above_band_gap_eV": 0.89, "onset_of_direct_absorption_at_10_per_μm_eV": 7.98, "direct_absorption_at_589_nm_per_μm": 0, "efficiency_of_an_ideal_solar_cell_0.5_μm_thick_by_direct_absorption_percent": 0.0}, "structure": {"cell": {"a": 4.561, "b": 5.083, "c": 5.598, "alpha": 101.76, "beta": 100.49, "gamma": 100.63}, "sites": [["Zn", "2i", 0.4721, 0.3421, 0.7135], ["P", "2i", 0.0904, 0.7914, 0.7905], ["O", "1a", 0, 0, 0], ["O", "2i", 0.2148, 0.3868, 0.3752], ["O", "2i", 0.2735, 0.617, 0.9221], ["O", "2i", 0.2755, 0.9559, 0.6505]], "relaxed_in": "r²SCAN", "starting_structure": "a calculated one from the Open Quantum Materials Database"}, "ground_state": {"method": "r²SCAN", "program": "dft", "energy_above_hull_meV_per_atom": 8, "magnetic_order": "none"}, "notes_on_the_results": {"notes": ["Every transition is moved up by 1.38 eV, which makes the least direct gap 6.53 eV, as in HSE06. The band gap in HSE06 is 6.03 eV, and without phonons nothing is absorbed between the two.", "The transition across r²SCAN's least direct gap, at Γ, is forbidden or nearly so: its Kane energy 2|p|²/m is under 0.01 eV. The first transition at that point whose mean Kane energy is 1 eV or more lies 0.39 eV higher.", "Direct absorption that is under 1 per μm, but can still matter in a thick piece, begins at the least direct gap of 6.53 eV.", "Some polarisation reaches 1 per μm at 6.81 eV, and at 7.21 eV all of them do, a spread of 0.40 eV. The first polarisation lies at 38° from b and the last at 42° from c, 78° apart.", "Up to 14 eV, the mean ε₂, smoothed by 0.1 eV, has a peak of 3.7 at 12.0 eV.", "The remaining notes are on the crystal's structure and ground state.", "The crystal's relaxation began in space group P1 with 11 atoms in the primitive cell, and ended within 0.03 Å of the higher symmetry of space group P-1.", "The crystal lies 8 meV per atom above another structure of this formula, one from the Materials Project in space group Pbcm."]}, "run_times": {"this_property": ["HSE06 single point with band energies (11 atoms, 48 k-points, bands at 4 k-points): 17 s on 16 vCPUs (AMD EPYC).", "r²SCAN single point with independent-particle optics (11 atoms, 144 k-points, 67 bands, k·p interpolation between the k-points): 54 s on 4 vCPUs (AMD EPYC).", "r²SCAN single point with independent-particle optics (11 atoms, 144 k-points, 1 k-point for the optics, 20 empty bands): 29 s on 4 vCPUs (AMD EPYC).", "Together these used 10 vCPU-minutes."]}}